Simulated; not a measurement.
{"formula": "Li3Pm2DyTe6", "space_group": "C2/m", "property": "relaxed structure and formation energy", "method": {"name": "r²SCAN+rVV10", "program": "our DFT code"}, "notes": ["A learned potential took the relaxation's first steps, and DFT finished it. No distortion of lower symmetry was looked for, except any that an order of spins or orbitals brings, so the crystal may be unstable against one.", "The values with spin–orbit coupling rest on a further run, with no atom moved. All the others leave it out. In our tests on six compounds, our DFT code and VASP differed by 0.01 eV per atom on average in the coupling's effect on the formation energy.", "The hull is built from a list of measured and predicted phases of these elements, in the same method. Most of those were relaxed by a learned potential and then loosely by DFT, which in a few left the potential's cell as it was.", "The density takes Pm's mass number as 145.", "A label such as Li1 counts that element's sites, in the structure's order.", "The formation energy is relative to bcc Li, double hcp Pm, hcp Dy (taken without spin, though weak 5d moments would lower that metal by about 20 meV per atom in r²SCAN with 4f frozen) and trigonal Te.", "Our list of phases has no other structure of this formula, so none was compared.", "Pm and Dy are calculated as trivalent, with their 4f electrons held in the core, so those moments and levels are left out. Their PAW files are pslibrary's, regenerated with an added f projector that was set by agreement with VASP.", "Holding 4f in the core leaves false steps in formation energy from one lanthanide to the next. The energy above the hull mostly cancels these steps. A frozen 4f shell overstates the lanthanides' contraction. In our r²SCAN tests against measured cells, insulators' volumes were typically 2% too large with Pr or Nd and 1 to 2% too small with Dy to Tm, against 0.5% too large with Y, La or Lu.", "Promethium has no stable isotope, so this crystal is radioactive.", "Without spin–orbit coupling, a narrow gap in r²SCAN+rVV10 of a compound of Sb, Te, Hg or Tl can be too wide as well as too narrow.", "With spin–orbit coupling a gap in r²SCAN+rVV10 is usually too narrow, so it needn't be nearer the real one than the gap without.", "Its values with spin–orbit coupling are our DFT code's without it, plus the changes that VASP finds in r²SCAN, since our DFT code can't add it with our PAW files that hold 4f electrons in the core."], "values": {"formation_energy_eV_per_atom": -1.527, "energy_above_hull_meV_per_atom": 0, "band_gap_eV": 1.08, "gap_is_direct": false, "least_direct_gap_eV": 1.73, "density_g_per_cm3": 5.86, "volume_Å3_per_atom": 29.23, "magnetic_order_without_4f_moments": "none", "formation_energy_with_spin_orbit_eV_per_atom": -1.514, "band_gap_with_spin_orbit_eV": 0.83, "least_direct_gap_with_spin_orbit_eV": 1.65, "dimensions_of_bonding": 3, "is_polar": false, "nearest_neighbours_Å": {"Li–Te": 3.03, "Dy–Te": 3.07, "Pm–Te": 3.13}, "neighbours": {"Li1": "6 Te (4 at 3.03 and 2 at 3.09 Å) [LiTe₆ octahedron]", "Li2": "6 Te (4 at 3.03 and 2 at 3.08 Å) [LiTe₆ octahedron]", "Pm": "6 Te (2 at 3.13 and 4 at 3.14 Å) [PmTe₆ octahedron]", "Dy": "6 Te (2 at 3.07 and 4 at 3.08 Å) [DyTe₆ octahedron]", "Te1": "3 Li (2 at 3.03 and 1 at 3.09 Å), 1 Dy at 3.07 Å and 2 Pm at 3.13 Å", "Te2": "3 Li (2 at 3.03 and 1 at 3.08 Å), 1 Dy at 3.08 Å and 2 Pm at 3.14 Å"}, "lowest_mixture_of_other_formulas": [{"formula": "Pm2Te3", "space_group": "Pnma", "share_of_atoms": 0.417, "formation_energy_eV_per_atom": -1.732, "structure_is_by_analogy": true}, {"formula": "LiDyTe2", "space_group": "R-3m", "share_of_atoms": 0.333, "formation_energy_eV_per_atom": -1.525, "structure_is_by_analogy": true}, {"formula": "Li2Te", "space_group": "Fm-3m", "share_of_atoms": 0.25, "formation_energy_eV_per_atom": -1.178, "structure_is_from": "the Materials Project"}], "energy_above_that_mixture_meV_per_atom": -3}, "structure": {"cell": {"a": 7.588, "b": 13.138, "c": 7.476, "beta": 109.74}, "sites": [["Li", "2a", 0, 0, 0], ["Li", "4g", 0, 0.3328, 0], ["Pm", "4h", 0, 0.1666, 0.5], ["Dy", "2d", 0, 0.5, 0.5], ["Te", "4i", 0.259, 0, 0.758], ["Te", "8j", 0.2502, 0.1635, 0.2411]], "relaxed_in": "r²SCAN+rVV10", "before_relaxation": {"source": "a calculated one from the Alexandria database", "space_group": "C2/m", "cell": {"a": 7.63, "b": 13.215, "c": 7.521, "beta": 109.78}, "sites": [["Li", "2a", 0, 0, 0], ["Li", "4g", 0, 0.3324, 0], ["Pm", "4h", 0, 0.1666, 0.5], ["Dy", "2d", 0, 0.5, 0.5], ["Te", "4i", 0.2589, 0, 0.7584], ["Te", "8j", 0.2499, 0.1637, 0.2408]]}}, "notes_on_the_results": {"notes": ["Through its 6 Te, each Li shares edges with 6 Li, 4 Pm and 2 Dy, and corners with 4 Pm and 2 Dy. Through its 6 Te, Pm shares edges with 6 Li, 3 Pm and 3 Dy, and corners with 6 Li. Through its 6 Te, Dy shares edges with 6 Li and 6 Pm, and corners with 6 Li.", "No moments survive from a start with parallel spins.", "The band gap is indirect, from Γ to the zone-boundary point k = (0, 1, 0). The least direct gap lies at the zone-boundary point k = (0.5, 0.5, −0.5). Here k is in the reciprocal axes of the conventional cell.", "In VASP's r²SCAN, the gap with spin–orbit coupling is 0.86 eV, against 1.12 eV without it. Its band edges weren't searched for again with spin–orbit coupling, so its gap with that may be too wide."], "on_the_method": {"known_error": "On compounds with a large volume per atom in our tests, it missed measured formation enthalpies by 0.06 eV per atom and volumes by 1.7% on average. Its competing phases and elements may have used any of our builds. Put on one zero, their energies agreed within 0.13 meV per atom in nine of ten, but about one magnetic run in fifty ended in another state."}}, "run_times": {"relaxation_and_ground_state": ["The learned potential PET-OMat, first guess at the structure, which DFT may not use (12 atoms): 12 s on 4 vCPUs (Intel Xeon).", "Our DFT code, r²SCAN+rVV10 single point (12 atoms, 3×3×3 k-mesh, spin-polarised): 23 s on 4 vCPUs (Intel Xeon).", "Our DFT code, r²SCAN+rVV10 single point (12 atoms, 5×5×5 k-mesh): 5 s on 16 vCPUs (AMD EPYC).", "Our DFT code, r²SCAN+rVV10 relaxation (12 atoms, 3×3×3 k-mesh, 5 steps): 13 s on 16 vCPUs (Intel Xeon).", "Our DFT code, r²SCAN+rVV10 single point with band energies, 2 runs (12 atoms, 3×3×3 k-mesh): 6 s (bands at 28 k-points) and 10 s (bands at 77 k-points) on 16 vCPUs (Intel Xeon).", "Our DFT code, r²SCAN+rVV10 single point with band energies (12 atoms, 3×3×3 k-mesh, bands at 17 k-points): 21 s on 4 vCPUs (Intel Xeon)."]}}